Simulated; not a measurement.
{"formula": "CaAcAgTe3", "space_group": "P2_1/m", "property": "point defect", "of": {"defect": "Ca vacancy"}, "method": {"name": "HSE06 supercell at one k-point, with the atoms held where r²SCAN+rVV10 left them after a search in PBEsol, and corrected for its size", "program": "VASP 6.6.1, with our DFT code for the band gap and the permittivities, and pydefect 0.10.1 for the correction", "known_error": "This sort of defect wasn't checked systematically, but donors' levels deeper than 0.1 eV were 0.3 eV from measured ones on average, and anion vacancies' 0.5 eV; it binds localised holes less deeply than our study in r²SCAN, by up to 2 eV in the widest gaps."}, "notes": ["Charges from +2 to −2 were calculated, in a supercell of 48 atoms whose images lie 11.8 Å apart. There, at one mean-value k-point, away from Γ, VASP relaxed 31 defect structures with PBEsol, and then, with r²SCAN+rVV10, the best at each charge that the defect held. A relaxation stops, often at its first step in the second functional, once it is predicted to gain under 4 meV more in the first or 8 meV in the second, and that gain is counted. One that runs out of steps may have up to 50 meV left. The size correction (after Kumagai and Oba) uses a static permittivity of 12.0 to 15.8 by axis.", "At a charge of 0 or above, the vacancy's holes can bond the anions around it in many ways. So further starting structures brought those anions together, or moved one towards the empty site. The most promising new structures, if any, were also relaxed in r²SCAN+rVV10, and count where it finds them clearly lower. A still lower one isn't ruled out.", "The remaining notes are on the crystal's structure and ground state.", "r²SCAN+rVV10 puts Cu's and Ag's filled d levels too high, so such a compound's gap is typically 0.6 to 1.1 eV too narrow, and can close.", "With spin–orbit coupling a gap in r²SCAN+rVV10 is usually too narrow, so it needn't be nearer the real one than the gap without."], "caution": "Some of these results are doubtful; see the notes after them.", "structure": {"cell": {"a": 9.079, "b": 4.47, "c": 9.881, "beta": 103.24}, "sites": [["Ag", "2e", 0.0786, 0.25, 0.0779], ["Ca", "2e", 0.6677, 0.25, 0.6609], ["Ac", "2e", 0.1873, 0.25, 0.7414], ["Te", "2e", 0.093, 0.25, 0.3696], ["Te", "2e", 0.5739, 0.25, 0.3353], ["Te", "2e", 0.7505, 0.25, 0.9899]], "relaxed_in": "r²SCAN+rVV10", "starting_structure": "a calculated one from the Alexandria database"}, "values": {"host_band_gap_eV": 1.48, "stable_charges": null, "transition_levels": [{"charges": "+2/-1", "above_valence_band_eV": null, "below_conduction_band_eV": null}, {"charges": "-1/-2", "above_valence_band_eV": 0.43, "below_conduction_band_eV": 1.05}]}, "ground_state": {"method": "r²SCAN+rVV10", "program": "our DFT code", "energy_above_hull_meV_per_atom": 21, "magnetic_order": "none"}, "notes_on_the_results": {"notes": ["VASP then ran HSE06 on six of the defect's structures and on the perfect cell, with the atoms held. Those are the states that were stable in r²SCAN or might become so, and the hybrid hasn't tested any other charge. The valence-band top is the perfect cell's highest level, moved by r²SCAN's step from its k-point to the true top, and the gap of 1.5 eV is HSE06's by our DFT code. These values leave out spin–orbit coupling, which narrows the ground state's gap by 0.21 eV.", "As the Fermi level rises through the gap, the defect's charge seems to go from +2 to −1, then −2. (+2/−1) isn't settled: at a charge of 0, a further hole may well be held like the one before it, but this method can't show by how much. Whatever that state's energy, the charges +1 and −1 cross 0.02 eV above the valence-band top and 1.46 eV below the conduction-band bottom, so the acceptor level is at least that deep. The charge of +2 may not be stable at all, since the state at a charge of 0 may lie lower. (−1/−2) lies 0.43 eV above the valence-band top and 1.05 eV below the conduction-band bottom.", "Counting from the valence-band top, the study from r²SCAN+rVV10's energies, in the same gap, has (+2/−1) unsettled at 0.12 eV; (−1/−2) at 0.48 eV. That study's energy at a charge of −1 isn't plain r²SCAN's, whose self-interaction tends to spread a carrier. The trapped hole's energy is taken from its orbital, as calculated in the same structure without that carrier. Not all of that study's levels are settled.", "At a charge of −2, its 6 nearest Te (at first 3.13 to 3.18 Å away) move by under 0.05 Å on average, and its 2 nearest Ag (at first 3.77 Å away) move about 0.05 Å inwards. At a charge of −1, with one unpaired electron and 40% of the atoms' spin on one Te, its 6 nearest Te (at first 3.13 to 3.18 Å away) move by under 0.05 Å on average, and its 2 nearest Ag (at first 3.77 Å away) move about 0.05 Å inwards. At a charge of +2, one Te atom nearby moves 2.6 Å, into the empty site, and then has 4 Te at 2.92 to 3.27 Å.", "With self-interaction taken out, the study in r²SCAN traps a hole 0.48 eV from the valence-band top, at a charge of −1. Methods can differ by half an eV or more on such a carrier, even on one structure.", "These further numbers aren't settled. By HSE06's own states, at +2, +1, 0, −1 and −2, (0/−1) lies 0.00 eV inside the valence band, and (+2/−1) lies 0.20 eV above the valence-band top.", "At a charge of +2 it has in effect become Te on Ca's site beside a vacancy of Te. No barrier to that change was calculated, so a plain vacancy may persist, with other levels. Only the nearest neighbours are listed, so longer bonds may be left out."]}, "run_times": {"this_property": ["Our DFT code, r²SCAN single point, 2 runs (12 atoms): 26 s (30 k-points) and 66 s (100 k-points) on 4 vCPUs (Intel Xeon).", "Our DFT code, r²SCAN single point with band energies (12 atoms, 30 k-points, bands at 68 k-points): 12 s on 16 vCPUs (AMD EPYC).", "Our DFT code, r²SCAN single point with band energies, 3 runs (12 atoms): from 30 s (30 k-points, bands at 20 k-points) to 34 s (48 k-points, bands at 4 k-points) on 4 vCPUs (Intel Xeon), summing to 98 s.", "Our DFT code, HSE06 single point with band energies (12 atoms, 30 k-points, bands at 3 k-points): 2.8 min on 32 vCPUs (Intel Xeon).", "Our DFT code, r²SCAN DFPT Γ-point phonons, permittivity and Born charges with their ground state (12 atoms, 72 k-points, 192-point k-mesh for the field's response in a reduced basis): 14 min on 16 vCPUs (AMD EPYC).", "pydefect, finite-size charge corrections, 29 runs: 2 to 5 s each on 4 vCPUs, summing to 82 s.", "Its runs, timed or not, include those on the perfect crystal, and the semilocal search for the defect's structures."]}}